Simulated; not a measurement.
{"material": "amorphous SiO₂/largely crystalline HfO₂ with an oxide layer of 75% P and 25% Al", "family": "dipole layers between amorphous silica and largely crystalline hafnia", "design": {"dopant": "P", "codopant": "Al", "share": 25}, "added_cations_1e14_per_cm2": {"Al": 1.81, "P": 5.44}, "method": "Learned potentials made this structure. NEP89 quenched the two films, and PET-MAD relaxed them, and then, with every mass set to 25 u, melted the middle of the stack at 5000 K, held it at 3200 K for 4.5 ps, cooled it to 1400 K in 9 ps and then to 100 K, and relaxed it. r²SCAN at 500 eV (PAW, Γ point, dipole correction) then relaxed it for up to 12 steps, towards 0.12 eV/Å. Atoms tagged 0 stayed where the potentials put them, and those tagged 2 moved as one body. The undoped stacks' and crystalline oxides' values were calculated beforehand in the DFT code, with the same PAW files. A threshold shift is the vacuum step of a blank, which is the same stack with a layer of HfO₂, less this stack's. In trials with P alone, no chain of bonds joined the silica to the hafnia in 3 of 16 cells. The shift of such a cell is that of two separate faces with the oxide between them, and not of a bonded gate stack.", "check_against_measurements": "This method missed its check: for six elements, differences between mean shifts were 0.32 V off, where 0.25 was allowed and predicting no change gives 0.44. That supports a large change's direction, and not its size. The other quantities are unchecked. Measured with Al alone, in other stacks: +40 mV for each 10¹⁴/cm² (Suarez-Segovia et al., IEEE Electron Device Letters), and +0.12 V for 0.56 nm of its oxide (Zheng et al., IEEE Transactions on Electron Devices, 2022). No measured shift was compared for P.", "limits": "There is no silicon channel, gate metal or fixed charge, and the layer was put at the interface by hand. The potentials have no explicit long-range electrostatics. PET-MAD's energies favour large dipoles more than r²SCAN's do, so it probably exaggerates differences between layers. The slab's free faces can set its gap. The melt's height is fixed by an assumed volume for each oxide, which the added thickness mostly repeats.", "note": "This is one small glass. Its step scatters from glass to glass by 0.6 to 1.2 V, depending on the layer, so only the mean of many is a prediction. A state's shares are as the DFT code divides it among the atoms, and another division would give other shares.", "zero_of_the_shifts": "The blank only adds HfO₂ to HfO₂, which should shift nothing, yet its vacuum step lies 0.26 ± 0.05 V from that of the stack with no layer, for an unknown cause. So the zero of these shifts is unsure by about that much, and those from the blank were mostly more negative than the measured ones.", "threshold_shift_of_all_cells_V": {"mean": -0.291, "standard_error": 0.093, "cells": 126, "mean_from_the_stack_with_no_layer": -0.027}, "r2SCAN": {"vacuum_step_hafnia_less_silica_eV": -1.083, "slab_gap_eV": 4.355, "highest_filled_state_shares": {"O": 0.94, "Si": 0.0, "Hf": 0.05, "P": 0.01, "Al": 0.0}, "lowest_empty_state_shares": {"O": 0.4, "Si": 0.0, "Hf": 0.59, "P": 0.0, "Al": 0.01}, "threshold_shift_V": -0.562, "largest_force_left_eV_per_angstrom": 0.104, "dopants": {"Al": {"effective_coordination_number": 4.81, "oxygen_bond_angstrom": 1.854, "share_of_its_oxygens_on_Si": 0.1, "share_of_its_oxygens_on_Hf": 0.6}, "P": {"effective_coordination_number": 3.89, "oxygen_bond_angstrom": 1.534, "share_of_its_oxygens_on_Si": 0.14, "share_of_its_oxygens_on_Hf": 0.48}}, "Si_O_Si_bridges": 44, "oxygens_on_one_Si": 7, "O_O_bonds": 0}, "structure_from_the_learned_potentials": {"cell_angstrom": [10.5, 10.5, 30.0], "elements": "O Si Si O O Si Si O O Si O O Si O O O O O Si O O O O O O O O O Si O O Si O O O Si Si O O O Si O O O Si O O Si O O Si Si Si O Si O O O O Si O O Si Si Si O Si Si O O O O O O Hf O Hf Hf O O O O Hf Hf O Hf O O O O O O Hf Hf O O Hf Hf O O Hf O O Hf Hf O O O O Hf Hf O O Hf O O Hf O O O O O Hf O O Hf O Hf O Hf O O O O Hf O O O Hf O O O O Hf O P O Al O O O O O O O O P O O P O O P P P O Al O O O", "tags": "01110100000101101000111101010101000000001111011110100011100101011101100111221122212122111222121122112212222111121121112212121211122222121122112111111111111111111111111111", "positions_angstrom": [[0.079, 10.281, 7.781], [7.549, 2.2, 11.734], [6.942, 5.867, 10.913], [1.16, 3.661, 9.954], [1.404, 2.57, 7.577], [6.61, 3.318, 9.215], [5.028, 10.358, 7.145], [2.867, 2.865, 5.467], [10.083, 4.404, 7.8], [9.795, 4.608, 6.189], [2.537, 8.238, 8.549], [5.213, 2.618, 9.656], [1.362, 2.436, 5.955], [8.457, 8.668, 12.347], [4.238, 0.409, 10.861], [9.0, 10.304, 5.622], [7.725, 7.139, 10.353], [5.268, 10.115, 8.724], [1.043, 3.939, 8.377], [8.203, 4.44, 5.838], [8.66, 9.306, 9.559], [5.563, 6.289, 11.591], [0.656, 2.065, 11.967], [2.336, 10.23, 17.456], [4.459, 1.349, 6.841], [10.459, 10.238, 12.766], [0.972, 0.906, 5.565], [4.206, 8.235, 10.498], [0.024, 10.211, 6.143], [1.603, 4.395, 12.472], [4.045, 9.175, 6.612], [4.634, 1.959, 11.035], [6.815, 3.069, 7.621], [0.403, 8.743, 5.622], [2.076, 5.134, 7.982], [9.358, 0.05, 8.833], [3.682, 5.298, 8.204], [0.218, 3.483, 5.428], [10.279, 6.094, 5.739], [7.656, 1.917, 5.502], [4.119, 6.692, 11.013], [1.502, 6.333, 14.252], [9.378, 5.097, 14.146], [3.252, 2.709, 11.405], [0.621, 7.326, 6.362], [3.82, 5.633, 9.789], [5.952, 2.129, 12.043], [5.01, 9.627, 10.266], [6.46, 9.447, 10.935], [2.228, 7.192, 6.151], [9.286, 9.396, 13.531], [4.264, 2.882, 6.313], [7.805, 0.562, 6.367], [8.265, 0.832, 7.912], [10.133, 0.867, 11.639], [6.68, 4.89, 9.64], [7.754, 2.685, 10.192], [6.435, 10.212, 6.363], [4.238, 3.925, 7.57], [2.483, 5.439, 13.345], [4.31, 6.599, 7.45], [0.669, 8.173, 10.599], [3.308, 7.849, 7.16], [1.689, 3.19, 11.43], [1.069, 8.022, 9.151], [10.203, 0.781, 10.011], [7.058, 3.302, 6.05], [7.873, 8.675, 10.836], [3.125, 6.464, 12.243], [5.545, 3.432, 5.433], [0.199, 7.421, 7.947], [8.492, 0.909, 11.847], [9.693, 7.279, 20.99], [4.272, 7.205, 20.924], [4.169, 3.792, 23.046], [0.287, 3.795, 24.52], [5.491, 9.019, 20.406], [3.043, 7.25, 18.72], [5.584, 5.547, 22.563], [3.054, 5.542, 22.758], [2.728, 0.291, 24.568], [6.813, 7.404, 20.696], [6.832, 2.042, 24.146], [0.499, 5.674, 20.446], [8.306, 5.543, 22.758], [6.833, 9.041, 24.146], [3.48, 4.718, 14.372], [9.688, 1.811, 18.932], [6.275, 1.064, 15.231], [7.978, 7.291, 24.57], [5.538, 3.795, 24.518], [5.581, 2.045, 22.561], [5.628, 5.677, 20.392], [1.584, 9.04, 24.148], [7.332, 2.413, 19.296], [7.4, 5.13, 19.604], [1.583, 5.541, 24.148], [4.17, 7.293, 23.047], [1.552, 7.492, 20.138], [7.96, 7.148, 17.431], [1.583, 2.042, 24.146], [0.287, 0.295, 24.519], [4.578, 1.699, 18.755], [9.42, 3.792, 23.046], [9.419, 7.294, 23.046], [0.286, 7.297, 24.522], [0.332, 2.046, 22.562], [4.936, 6.438, 18.526], [9.516, 0.367, 20.955], [6.136, 7.687, 17.089], [8.297, 7.19, 19.332], [3.056, 9.041, 22.758], [9.343, 9.074, 19.112], [0.885, 7.555, 15.528], [7.978, 0.291, 24.569], [9.729, 5.727, 18.99], [8.826, 3.783, 18.714], [4.796, 3.844, 20.831], [2.728, 7.289, 24.571], [3.055, 2.044, 22.757], [6.63, 9.114, 15.697], [8.305, 9.043, 22.758], [3.068, 0.572, 19.226], [2.729, 3.792, 24.572], [1.382, 0.338, 20.346], [9.419, 0.293, 23.045], [4.285, 0.385, 20.947], [5.666, 2.011, 20.353], [6.782, 0.201, 20.496], [4.168, 0.293, 23.045], [5.536, 0.297, 24.519], [0.334, 5.547, 22.564], [8.305, 2.043, 22.756], [5.536, 7.296, 24.522], [0.292, 9.12, 20.5], [0.333, 9.046, 22.562], [8.338, 10.455, 14.45], [4.259, 10.473, 15.994], [6.834, 5.541, 24.148], [5.584, 9.046, 22.563], [3.715, 9.098, 19.294], [1.571, 7.203, 17.345], [7.979, 3.791, 24.57], [8.235, 0.401, 19.105], [6.991, 4.25, 14.445], [4.764, 0.792, 14.71], [7.962, 0.379, 16.957], [0.193, 1.84, 20.472], [2.078, 5.018, 19.16], [5.455, 3.748, 16.341], [2.209, 9.078, 15.256], [7.755, 5.298, 12.204], [2.758, 3.675, 17.099], [6.22, 6.032, 15.903], [3.934, 8.257, 16.892], [0.324, 3.826, 17.748], [3.134, 9.485, 16.392], [8.357, 3.091, 12.855], [6.528, 8.953, 18.648], [6.67, 4.585, 15.983], [7.852, 4.207, 16.872], [3.995, 2.089, 14.831], [7.35, 10.449, 15.642], [8.231, 4.52, 13.47], [1.746, 3.734, 18.246], [9.843, 8.419, 14.664], [3.834, 3.64, 15.663], [10.08, 3.694, 20.697], [4.683, 0.004, 13.495], [1.875, 2.509, 19.217]]}, "structure_after_r2SCAN": {"cell_angstrom": [10.5, 10.5, 30.0], "elements": "O Si Si O O Si Si O O Si O O Si O O O O O Si O O O O O O O O O Si O O Si O O O Si Si O O O Si O O O Si O O Si O O Si Si Si O Si O O O O Si O O Si Si Si O Si Si O O O O O O Hf O Hf Hf O O O O Hf Hf O Hf O O O O O O Hf Hf O O Hf Hf O O Hf O O Hf Hf O O O O Hf Hf O O Hf O O Hf O O O O O Hf O O Hf O Hf O Hf O O O O Hf O O O Hf O O O O Hf O P O Al O O O O O O O O P O O P O O P P P O Al O O O", "tags": "01110100000101101000111101010101000000001111011110100011100101011101100111221122212122111222121122112212222111121121112212121211122222121122112111111111111111111111111111", "positions_angstrom": [[0.079, 10.281, 7.781], [7.497, 2.196, 11.677], [6.878, 5.889, 10.836], [1.134, 3.656, 9.945], [1.404, 2.57, 7.577], [6.551, 3.348, 9.19], [5.028, 10.358, 7.145], [2.867, 2.865, 5.467], [10.083, 4.404, 7.8], [9.795, 4.608, 6.189], [2.537, 8.238, 8.549], [5.16, 2.641, 9.631], [1.362, 2.436, 5.955], [8.389, 8.665, 12.287], [4.13, 0.43, 10.758], [9.0, 10.304, 5.622], [7.538, 7.221, 10.266], [5.268, 10.115, 8.724], [1.043, 3.939, 8.377], [8.203, 4.44, 5.838], [8.618, 9.323, 9.536], [5.519, 6.214, 11.616], [0.632, 2.085, 11.969], [2.001, 10.404, 17.191], [4.459, 1.349, 6.841], [10.358, 10.28, 12.772], [0.972, 0.906, 5.565], [4.266, 8.224, 10.454], [0.024, 10.211, 6.143], [1.536, 4.455, 12.412], [4.045, 9.175, 6.612], [4.569, 1.96, 10.994], [6.815, 3.069, 7.621], [0.403, 8.743, 5.622], [2.076, 5.134, 7.982], [9.358, 0.05, 8.833], [3.682, 5.298, 8.204], [0.218, 3.483, 5.428], [10.279, 6.094, 5.739], [7.656, 1.917, 5.502], [4.113, 6.698, 10.984], [1.243, 6.521, 13.993], [9.26, 5.098, 14.092], [3.22, 2.742, 11.405], [0.621, 7.326, 6.362], [3.82, 5.625, 9.781], [5.904, 2.084, 11.984], [4.976, 9.661, 10.251], [6.42, 9.571, 10.954], [2.228, 7.192, 6.151], [9.099, 9.511, 13.467], [4.264, 2.882, 6.313], [7.805, 0.562, 6.367], [8.265, 0.832, 7.912], [10.118, 0.89, 11.61], [6.602, 4.932, 9.553], [7.701, 2.742, 10.162], [6.435, 10.212, 6.363], [4.238, 3.925, 7.57], [2.323, 5.608, 13.23], [4.31, 6.599, 7.45], [0.628, 8.315, 10.562], [3.308, 7.849, 7.16], [1.658, 3.214, 11.424], [1.059, 8.062, 9.137], [10.232, 0.774, 9.992], [7.058, 3.302, 6.05], [7.786, 8.726, 10.791], [3.022, 6.579, 12.129], [5.545, 3.432, 5.433], [0.199, 7.421, 7.947], [8.465, 0.926, 11.73], [9.4, 7.622, 20.614], [3.98, 7.484, 20.518], [3.882, 4.117, 22.667], [-0.0, 4.12, 24.141], [5.275, 9.318, 20.048], [2.857, 7.538, 18.472], [5.297, 5.872, 22.184], [2.768, 5.867, 22.379], [2.442, 0.616, 24.189], [6.547, 7.688, 20.401], [6.545, 2.366, 23.767], [0.217, 6.023, 20.08], [8.019, 5.868, 22.379], [6.546, 9.366, 23.767], [3.33, 5.014, 14.313], [9.464, 2.143, 18.567], [5.981, 1.263, 14.923], [7.691, 7.616, 24.191], [5.251, 4.12, 24.139], [5.295, 2.37, 22.182], [5.393, 5.956, 20.039], [1.297, 9.365, 23.769], [7.089, 2.729, 18.953], [7.161, 5.434, 19.278], [1.296, 5.866, 23.77], [3.883, 7.617, 22.668], [1.286, 7.829, 19.805], [7.676, 7.312, 17.06], [1.296, 2.366, 23.767], [0.0, 0.62, 24.14], [4.273, 2.023, 18.387], [9.134, 4.117, 22.667], [9.132, 7.619, 22.667], [-0.0, 7.622, 24.143], [0.046, 2.371, 22.184], [4.689, 6.639, 18.171], [9.247, 0.698, 20.575], [5.861, 7.84, 16.724], [7.995, 7.553, 18.96], [2.769, 9.366, 22.379], [9.085, 9.395, 18.721], [0.66, 7.702, 15.33], [7.692, 0.616, 24.19], [9.469, 6.079, 18.62], [8.593, 4.124, 18.39], [4.534, 4.144, 20.468], [2.441, 7.614, 24.192], [2.768, 2.369, 22.378], [6.317, 9.332, 15.397], [8.018, 9.368, 22.379], [2.804, 0.851, 18.896], [2.442, 4.116, 24.193], [1.13, 0.62, 20.02], [9.132, 0.618, 22.666], [4.022, 0.716, 20.58], [5.391, 2.327, 19.961], [6.508, 0.496, 20.063], [3.881, 0.618, 22.666], [5.25, 0.621, 24.14], [0.047, 5.872, 22.185], [8.018, 2.368, 22.377], [5.25, 7.62, 24.142], [0.018, 9.425, 20.123], [0.047, 9.37, 22.183], [8.072, 10.635, 14.2], [3.93, 10.753, 15.791], [6.547, 5.866, 23.769], [5.297, 9.37, 22.184], [3.53, 9.412, 18.949], [1.374, 7.396, 17.106], [7.692, 4.116, 24.192], [8.022, 0.758, 18.749], [6.796, 4.408, 14.158], [4.447, 1.007, 14.48], [7.646, 0.622, 16.656], [-0.028, 2.168, 20.108], [1.847, 5.289, 18.919], [5.291, 3.878, 16.099], [1.948, 9.254, 14.98], [7.84, 5.288, 11.997], [2.555, 3.898, 16.898], [5.922, 6.187, 15.545], [3.686, 8.495, 16.608], [0.114, 4.154, 17.448], [2.837, 9.694, 16.129], [8.274, 3.082, 12.817], [6.303, 9.059, 18.314], [6.443, 4.769, 15.679], [7.65, 4.479, 16.552], [3.736, 2.337, 14.562], [7.046, 10.657, 15.354], [8.155, 4.547, 13.334], [1.508, 4.026, 18.0], [9.536, 8.603, 14.701], [3.64, 3.831, 15.503], [9.798, 4.032, 20.339], [4.301, 0.17, 13.305], [1.58, 2.798, 18.98]]}, "run_times": ["melt and quench of 2 cells with the learned potential PET-MAD, 64 runs (170 atoms): 2,314 to 6,516 s each on 4 vCPUs (AMD EPYC, Intel Xeon).", "r²SCAN relaxation, 128 runs (170 atoms): 113 to 1,440 s each on 16 vCPUs (AMD EPYC, Intel Xeon).", "HSE06 single point, 3 runs (170 atoms): 576 to 967 s each on 16 vCPUs (AMD EPYC, Intel Xeon)."]}